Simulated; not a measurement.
{"formula": "Y2Cu3AlGe4", "space_group": "P-4m2", "property": "optical response and colour of a metal", "method": {"name": "r²SCAN", "program": "dft", "known_error": "In our tests on 21 metals, its reflectance near 633 nm missed the measured one by 4 percentage points in the median, but by 19 to 28 in copper, TiN and AuAl₂, and in an earlier test by 38 in VN."}, "notes": ["The spectrum is that of independent particles, without local fields or spin–orbit coupling. The free electrons' damping isn't calculated, but taken as 0.1 eV. The transitions between bands are smeared by 0.1 eV, and their lifetimes, which would smooth peaks and dips, are left out.", "A reflectance is a flat surface's at normal incidence, and the colour is that of its mirror reflection in daylight. They and ε are means over polarisations. The film is free-standing and has that mean ε, and the sunlight is AM1.5G. The sphere is far smaller than the wavelength, and a value for a range is a mean over photon energy. The dip is the lowest clear local minimum from 390 to 750 nm, and its place is only rough.", "r²SCAN puts the filled d bands of Cu too high, so any transitions from them begin too low, in a true metal by some tenths of an eV.", "The lowest plasmon is taken as the first energy at which ε₁ rises through zero with an ε₂ under 2, or under 5 if that zero is sharp. The strongest peak of energy loss can lie far higher. Over 8 eV ε₁ often grazes zero, so the plasmon can be many eV wide, and another zero could have counted. Its energy hasn't been tested against measurement."], "values": {"unscreened_plasma_energy_of_free_electrons_eV": 2.87, "least_unscreened_plasma_energy_over_polarisations_eV": 1.5, "polarisation_of_plasmon_and_onset": "across c", "lowest_plasmon_eV": 15.43, "interband_onset_eV": null, "reflectance_percent": {"450 nm": 52, "550 nm": 54, "633 nm": 54, "650 nm": 54}, "permittivity_at_633_nm": {"ε1": 3.2, "ε2": 23}, "dip_in_reflectance": {"wavelength_nm": 420, "reflectance_percent": 52}, "interband_ε2": {"0.5 eV": 83, "0.75 eV": 32, "1 eV": 27, "1.25 eV": 24, "1.5 eV": 27, "2 eV": 23, "3 eV": 18, "5 eV": 9.0}, "colour_CIELAB": {"L*": 78, "a*": 0, "b*": 2, "C*": 2}, "sunlight_absorbed_by_an_opaque_piece_percent": 43, "daylight_through_a_10_nm_film_percent": 20, "width_of_hyperbolic_range_eV": 0.0, "absorption_of_a_small_sphere_in_water_um2_per_um3": {"400 to 700 nm": 12, "700 to 1350 nm": 4.8}, "mean_interband_ε2_from_800_to_2500_nm": 32}, "structure": {"cell": {"a": 4.076, "c": 10.403}, "sites": [["Y", "2g", 0, 0.5, 0.2588], ["Cu", "1a", 0, 0, 0], ["Cu", "2g", 0, 0.5, 0.6312], ["Al", "1b", 0.5, 0.5, 0], ["Ge", "1c", 0.5, 0.5, 0.5], ["Ge", "1d", 0, 0, 0.5], ["Ge", "2g", 0, 0.5, 0.8551]], "relaxed_in": "r²SCAN", "starting_structure": "a calculated one from the Alexandria database"}, "ground_state": {"method": "r²SCAN", "program": "dft", "energy_above_hull_meV_per_atom": 47, "magnetic_order": "none"}, "notes_on_the_results": {"notes": ["The free electrons' plasma energy is 2.87 eV (3.3 across c and 1.5 along c). The plasmon is given for light polarised across c, where the crystal conducts best. That polarisation's ε₁ first rises through zero at 1.25 eV, but with an ε₂ of 24 that is too damped to count as a plasmon. The lowest zero that is sharp, or has little loss, is the plasmon at 15.43 eV.", "For light polarised across c, the ε₂ of the transitions between bands is already over 1 at 0.3 eV, the lowest energy that is looked at, so no onset is given. A clear window, in which it stays under 1 just above the plasmon, is looked for only where the plasmon lies under 5 eV.", "At 633 nm, depending on the polarisation, it reflects 53% across c and 56% along c, a contrast of 2 points by the unrounded values.", "The absorption of a small sphere of it in water has no strong, clear peak between 0.5 and 5 eV, but rises to 59 μm² per μm³ by 5 eV. The sphere's plasmon needs ε₁ near −3.5 and a small ε₂.", "From 2.76 eV to 3.84 eV, ε₁ is negative for one polarisation and positive for another, and that is the widest of several such stretches. But to count as hyperbolic it has to be larger in size than ε₂ in both, and no such range is 0.05 eV wide. Within that stretch it comes nearest at 3.60 eV, where ε is −4.3 + 16i across c and 2.3 + 15i along c."]}, "run_times": {"this_property": ["r²SCAN single point with independent-particle optics (10 atoms, 384 k-points, 192-point k-mesh for the optics, 132 bands, k·p interpolation between the k-points): 1.7 min on 4 vCPUs (AMD EPYC)."]}}